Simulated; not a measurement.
{"formula": "TiFe2Ni", "space_group": "P4/mmm", "property": "Bader charges", "method": {"name": "r²SCAN, with Bader's analysis of the density", "program": "our DFT code", "known_error": "In our tests on over 100 crystals, our DFT code's and VASP's mean charges of an element differed by 0.01 e in the median, and by about 0.3 e at most, in perchlorates, where our DFT code's match a calculation with all the electrons."}, "notes": ["A Bader charge is not an oxidation state: in a salt it's usually smaller, and in an alloy it also counts how the atoms share the space.", "Our own script averages the atoms' charges, and gives any maximum of the density on a bond between two like atoms of a non-metal or metalloid to those atoms.", "Electrons between the atoms, as in an electride, count as an atom's unless the density has a maximum there.", "The remaining notes are on the crystal's structure and ground state.", "r²SCAN puts the magnetic metals Cr, Fe and Co too low in energy beside many of their compounds, so one that has been made can seem unstable, most of all where that element is among its competing phases.", "r²SCAN can give a metal moments that are too large, or that the real one lacks, and can choose the wrong order."], "values": {"mean_charges_e": {"Ti": 1.33, "Fe": -0.25, "Ni": -0.83}, "mean_basin_volumes_Å3": {"Ti": 9.3, "Fe": 12.8, "Ni": 13.8}}, "structure": {"cell": {"a": 3.577, "c": 3.811}, "sites": [["Ti", "1a", 0, 0, 0], ["Fe", "2e", 0, 0.5, 0.5], ["Ni", "1c", 0.5, 0.5, 0]], "relaxed_in": "r²SCAN", "starting_structure": "a calculated one from the Alexandria database"}, "ground_state": {"method": "r²SCAN", "program": "our DFT code", "energy_above_hull_meV_per_atom": 116, "magnetic_order": "ferrimagnetic"}, "run_times": {"this_property": ["Our DFT code, r²SCAN single point with Bader charges (4 atoms, 4,056 k-points, spin-polarised): 70 s on 4 vCPUs (Intel Xeon)."]}}